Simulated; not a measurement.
{"property": "formation energy and charge levels of a defect in a 2D semiconductor or insulator", "host": "monolayer phosphorene (black phosphorus)", "formula": "P", "defect": "an adatom of Ga", "symbol": "Ga_ad", "series": ["Adatoms on monolayer phosphorene, with what is put in changing", "Monolayers with Ga as an adatom, with the host changing"], "method": "Plane-wave PAW DFT in our DFT code, on a free-standing monolayer that repeats only in its plane, with no symmetry and no vibrations. r²SCAN+rVV10 made 85 rough relaxations in a cell of 48 sites at one k-point, from different sites, remade bonds, random moves and net spins, and from the lowest neutral shapes among 120 relaxations in a learned potential. The search had no starts from the learned potential PET-MAD. In 3,051 other cases its starts gave a neutral form over 0.1 eV (4% of a typical gap) below the other first starts' in 1.0%, and such a form of another defect in 2.4%. That test covered only neutral states. r²SCAN+rVV10 relaxed the lowest few at each charge in the main cell of 144 sites at Γ, and HSE06, which has no dispersion here, relaxed the lowest few of those, and each charge's shape at the next. r²SCAN+rVV10 also tried HSE06's lowest. rev-vdW-DF2 relaxed only r²SCAN+rVV10's lowest, or failing that HSE06's. Each of these three functionals has its own lattice, which is held. Forces were brought under 0.025 eV/Å. The charges from −2 to +2 were tried. The screened hybrid is a single point on HSE06's structure. It is r²SCAN with a share of exact exchange that follows the sheet's calculated screening, from 7% at short range to 100% at long range. Spin–orbit coupling is only in the values that name it, which are single points with any moment along the normal. Each listed charge's lowest state in the main cell was tested by our DFT code's search for lower electronic states. A charged cell is corrected to a lone defect by our own form of the dielectric-slab correction (after Komsa and others, Phys. Rev. X 4, 031044), with r²SCAN+rVV10's static polarisabilities and the far atoms' potentials.", "lab_check_and_known_error": "This kind missed its lab check for levels, sites and ionisation energies, and passed it for the type of doping. The levels were measured by tunnelling in Mo and W dichalcogenides on substrates, while these sheets are free, and are themselves uncertain by 0.1 to 0.35 eV. With spin–orbit shifts added, HSE06's one-electron levels missed 21 measured depths by 0.30 eV on average (14% of the gap, against a mark of 10%), mostly by being shallower, and ordered 87% of clearly different pairs rightly. Its charge transition levels missed 12 by 0.29 eV (15%), the screened hybrid's by 0.27 (14%), and both ordered only 55% rightly. HSE06 had the measured type of doping in 24 of 26 cases, and the site, shape or spin in 10 of 14, some of them measured on thicker crystals, and two hosts' ionisation energies missed by 3% on average. Before doubtful measurements were set aside those were 25 of 29, 10 of 15 and, for three hosts, 6%. No formation energy was checked against a measurement. In r²SCAN+rVV10, and mostly in Mo and W dichalcogenides, a cell about twice as large moved formation energies and levels by 0.02 eV on average (under 1% of the mean energy or gap), though a shallow carrier's can move by 0.2. In that functional VASP repeated 49 formation energies to 0.02 eV on average (0.7% of their mean size), and 99 levels to under 0.01 eV (0.3% of the gap). In 59 cases from across this kind, a search with three times the starts found an HSE06 state that was over 0.1 eV lower (4% of a typical gap) at 10 of 195 charges, by up to 0.85 eV, though at none in a Mo or W dichalcogenide.", "definitions": "A defect counts as named while its guests stay near their sites and no other atom leaves its own by most of a bond. Other defects of the same atoms, such as swaps, weren't searched in full. Charge transition levels are thermodynamic, between the lowest shapes and spins found at each charge, and include the weakly screened energy of charging a sheet in vacuum. Of the band gaps, only the screened hybrid's and G₀W₀'s have that energy too, so a level just beyond another method's edge (a negative depth) can be inside a free sheet's gap. The screened hybrid's depths can be a few tenths of an eV too large, as its gap is mostly wider than G₀W₀'s and lacks spin–orbit coupling. A substrate or a dielectric would narrow the gap, and make donors and acceptors shallower. A carrier spreads over the cell if its mean weight on the outer half of the atoms is over 60% of that on all. A charge that is only such a carrier isn't counted, and a method that doesn't hold a charge has no value for its levels. A defect that is positive at mid-gap acts as a donor, and one that is negative as an acceptor, while a neutral one may still be a deep trap. There two charges are given where a level lies within 0.1 eV, and a neutral defect's spread carrier counts as given up. The screening length is 2π times the in-plane polarisability. One-electron levels are Kohn–Sham eigenvalues above that method's valence band, aligned by the far atoms with no charge correction. They're among the ten bands on either side of the last filled one, less those that spread over the cell. Without spin or spin–orbit coupling each holds two electrons. HSE06's solid reservoirs have r²SCAN+rVV10's cells, which are scaled to its own minimum unless they hold layers, chains or molecules. In a limit that is rich in one of the host's elements, the monolayer sets the other's, and no further compound is considered. A method in which the monolayer is unstable against its elements has no such limits. Heights count from the bent sheet, and nearest atoms are in Å from the defect's middle, with z along the normal. Moments are Hirshfeld's. A small v is a vacancy.", "notes": ["At the charge +2, r²SCAN+rVV10 didn't hold a further hole at the defect.", "At the charge -2, r²SCAN+rVV10 didn't hold a further electron at the defect."], "host_values": {"lattice_constants_Å": {"HSE06": [3.284, 4.583], "r²SCAN+rVV10": [3.288, 4.587], "rev-vdW-DF2": [3.309, 4.541]}, "bonds_in_HSE06_Å": {"P–P": [2.2, 2.23]}, "band_gap_eV": {"HSE06": 1.6, "screened hybrid": 2.15, "r²SCAN+rVV10": 1.03, "rev-vdW-DF2": 0.78, "r²SCAN+rVV10 with spin–orbit coupling": 1.03, "G₀W₀ from r²SCAN, on HSE06's structure": 2.18}, "valence_band_from_the_vacuum_eV": {"HSE06": -5.46, "screened hybrid": -5.76, "r²SCAN+rVV10": -5.2, "rev-vdW-DF2": -5.16, "r²SCAN+rVV10 with spin–orbit coupling": -5.2}, "static_screening_length_in_r²SCAN+rVV10_Å": 32.4}, "formation_energy_when_neutral_eV": {"caution": "Some of these results are doubtful; see the notes after them.", "from solid Ga (Cmce)": {"HSE06": 1.2, "r²SCAN+rVV10": 1.13, "rev-vdW-DF2": 0.67}, "notes_on_the_results": {"caution": ["The defect overlaps its images, so this value depends on the cell's size. In r²SCAN+rVV10 it moves by +0.20 eV from Γ to the zone's boundary. In r²SCAN+rVV10 and rev-vdW-DF2 a carrier spreads over the cell, unlike in HSE06."]}}, "energy_released_as_the_free_neutral_atom_joins_the_sheet_eV": {"HSE06": 1.44, "r²SCAN+rVV10": 1.9, "rev-vdW-DF2": 2.0}, "charge_with_the_Fermi_level_at_mid_gap": {"HSE06": "+1", "screened hybrid": "+1", "r²SCAN+rVV10": "+1", "rev-vdW-DF2": "+1"}, "charges_stable_within_the_gap": {"HSE06": [1, 0], "screened hybrid": [1, 0, -1]}, "charge_transition_levels": [{"transition": "(+1/0)", "caution": "Some of these results are doubtful; see the notes after them.", "from_the_vacuum_eV": {"HSE06": -4.4, "screened hybrid": -4.47, "r²SCAN+rVV10": -4.62, "rev-vdW-DF2": -4.79, "r²SCAN+rVV10 with spin–orbit coupling": -4.62}, "above_the_valence_band_eV": {"HSE06": 1.06, "screened hybrid": 1.29, "r²SCAN+rVV10": 0.58, "rev-vdW-DF2": 0.37, "r²SCAN+rVV10 with spin–orbit coupling": 0.58}, "below_the_conduction_band_eV": {"HSE06": 0.54, "screened hybrid": 0.87, "r²SCAN+rVV10": 0.46, "rev-vdW-DF2": 0.42, "r²SCAN+rVV10 with spin–orbit coupling": 0.45}, "notes_on_the_results": {"caution": ["The defect overlaps its images, so this value depends on the cell's size. In r²SCAN+rVV10 it moves by +0.20 eV from Γ to the zone's boundary. In r²SCAN+rVV10, rev-vdW-DF2 and r²SCAN+rVV10 with spin–orbit coupling a carrier spreads over the cell, unlike in HSE06."]}}, {"transition": "(0/-1)", "caution": "Some of these results are doubtful; see the notes after them.", "from_the_vacuum_eV": {"HSE06": -3.65, "screened hybrid": -3.75}, "above_the_valence_band_eV": {"HSE06": 1.81, "screened hybrid": 2.0}, "below_the_conduction_band_eV": {"HSE06": -0.22, "screened hybrid": 0.15}, "notes_on_the_results": {"caution": ["The defect overlaps its images, so this value depends on the cell's size."]}}], "agreement_of_the_methods": "HSE06, r²SCAN+rVV10 and rev-vdW-DF2 agree on the sign of the formation energy from the elements, and span 0.53 eV, or 44% of the largest. HSE06, screened hybrid, r²SCAN+rVV10 and rev-vdW-DF2 agree on its charge at mid-gap. From the vacuum, the 4 functionals' (+1/0) levels span 0.39 eV, or 24% of HSE06's gap. From the vacuum, the 2 functionals' (0/-1) levels span 0.10 eV, or 6% of HSE06's gap.", "states": [{"charge": 1, "method": "HSE06", "net_spin_μB": 0, "structure": "One Ga lies 1.93 Å beyond the sheet's outer plane of atoms, in a hollow, with 3 P at 2.72 and 2.84 (×2) Å. The sheet bends by 0.2 Å across the cell.", "Bader_charges_e": ["Ga +0.58"], "one_electron_levels_in_the_gap_eV": {"HSE06": ["1.47: empty, 98% on P", "1.56 (×2): empty, 94% on P, 6% on Ga"], "r²SCAN+rVV10 with spin–orbit coupling": []}, "charge_correction_eV": 0.64, "nearest_atoms": ["Ga 0.00 0.00 2.76", "P 0.00 1.83 0.76", "P -1.59 -1.26 0.77", "P 1.59 -1.26 0.77", "P 0.00 -2.77 0.81"]}, {"charge": 0, "method": "HSE06", "net_spin_μB": 1, "structure": "One Ga lies 1.85 Å beyond the sheet's outer plane of atoms, in a hollow, with 3 P at 2.65 and 2.75 (×2) Å. The sheet bends by 0.2 Å across the cell.", "largest_moments_μB": ["P 0.08", "P 0.08", "Ga 0.07", "P 0.05", "P 0.05"], "Bader_charges_e": ["Ga +0.51"], "one_electron_levels_in_the_gap_eV": {"HSE06": ["1.31: up, filled, 93% on P, 7% on Ga"], "r²SCAN+rVV10 with spin–orbit coupling": []}, "nearest_atoms": ["Ga 0.00 0.00 2.74", "P 0.00 1.80 0.80", "P 1.56 -1.27 0.88", "P -1.57 -1.27 0.88", "P 0.00 -2.83 0.90"]}, {"charge": -1, "method": "HSE06", "net_spin_μB": 0, "structure": "One Ga lies 1.84 Å beyond the sheet's outer plane of atoms, in a hollow, with 3 P at 2.65 and 2.74 (×2) Å.", "Bader_charges_e": ["Ga +0.50"], "one_electron_levels_in_the_gap_eV": {"HSE06": ["1.37: filled, 98% on P"]}, "charge_correction_eV": 0.52, "nearest_atoms": ["Ga 0.00 0.00 2.78", "P 0.00 1.84 0.87", "P 1.55 -1.29 0.93", "P -1.56 -1.29 0.93", "P 0.00 -2.86 0.94"], "next_states_found": [{"higher_by_eV": {"HSE06": 0.05}, "net_spin_μB": 0, "structure": "One Ga lies 1.78 Å beyond the sheet's outer plane of atoms, in a hollow, with 3 P at 2.56, 2.62 and 2.64 Å. Of the host's atoms, these have drawn apart: P–P from 2.20 to 2.87 Å."}]}], "run_times": ["r²SCAN+rVV10 single point in our DFT code (48 atoms): 12 s on 4 vCPUs (AMD EPYC).", "r²SCAN+rVV10 rough relaxations of the search, up to eight in turn, in our DFT code, 16 runs (49 atoms): 56 to 2,216 s each on 4 vCPUs (AMD EPYC 9755).", "relaxations with a learned potential, and not DFT (49 atoms): 6 s on one shared H100.", "r²SCAN+rVV10 single point in our DFT code, 4 runs (144 to 145 atoms): 32 to 168 s each on 16 vCPUs (AMD EPYC, AMD EPYC 9755, Intel Xeon 6975P-C).", "r²SCAN+rVV10 relaxation in our DFT code, 9 runs (145 atoms): 114 to 617 s each on 16 vCPUs (AMD EPYC 9755, Intel Xeon Platinum 8488C).", "HSE06 single point in our DFT code (144 atoms): 13 s on one H200.", "HSE06 relaxation in our DFT code, 5 runs (145 atoms): 14 to 48 s each on one H100.", "HSE06 search for a lower electronic state in our DFT code, 4 runs (145 atoms): 32 to 33 s each on one H100.", "r²SCAN+rVV10 search for a lower electronic state in our DFT code, 2 runs (145 atoms): 215 to 331 s each on 16 vCPUs (AMD EPYC 9755, Intel Xeon Platinum 8488C).", "screened hybrid single point in our DFT code (144 atoms): 35 s on one H200.", "screened hybrid single point with a search for a lower electronic state in our DFT code, 3 runs (145 atoms): 40 to 94 s each on one H100.", "rev-vdW-DF2 single point in our DFT code (144 atoms): 20 s on 16 vCPUs (AMD EPYC).", "rev-vdW-DF2 relaxation with a search for a lower electronic state in our DFT code, 3 runs (145 atoms): 100 to 435 s each on 16 vCPUs (AMD EPYC 9755, Intel Xeon 6975P-C).", "r²SCAN+rVV10 spin–orbit single point in our DFT code (144 atoms): 10 s on one H100.", "r²SCAN+rVV10 spin–orbit single point with a search for a lower electronic state in our DFT code, 2 runs (145 atoms): 11 to 25 s each on one H100."]}